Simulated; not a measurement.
{"formula": "Ca5Ir3O12", "space_group": "P-62m", "property": "dilute substitutional solute", "of": {"solute": "V"}, "method": {"name": "r²SCAN supercell, relaxed in a fixed cell and corrected for its strain", "program": "dft", "known_error": "In pure non-magnetic metals, plain r²SCAN missed 22 measured heats of solution by 0.13 eV on average and up to 0.5, 32 changes of volume by 0.6 Å³ and up to 3.8, with transition metals' the worst, and 18 bindings with a vacancy by 0.07 eV and up to 0.2, and all three heats at saturation were 0.3 to 0.7 eV too high; no compound was checked; no magnet was checked in this functional."}, "notes": ["An element's sites are numbered in the order in which the structure lists them.", "The values leave out spin–orbit coupling.", "The remaining notes are on the crystal's structure and ground state.", "Without a U, r²SCAN can turn an insulating oxide or halide with moments into a metal.", "The magnetic orders were compared without spin–orbit coupling, which is strong on Ir, and can change which is lowest.", "r²SCAN can give a metal moments that are too large, or that the real one lacks, and can choose the wrong order."], "caution": "Some of these results are doubtful; see the notes after them.", "values": {"replaces": "Ir", "heat_of_solution_from_its_element_eV": -6.28, "chemical_potential_of_the_replaced_atom_for_that_heat_from_its_element_eV": -1.1, "heat_of_solution_at_saturation_eV": 1.3, "change_of_volume_Å3_per_solute_atom": -2.6, "solute_moment_μB": 0.7}, "structure": {"cell": {"a": 9.393, "c": 3.205}, "sites": [["Ca", "2c", "1/3", "2/3", 0], ["Ca", "3f", 0.285, 0, 0], ["Ir", "3g", 0.6683, 0, 0.5], ["O", "3f", 0.5381, 0, 0], ["O", "3f", 0.8018, 0, 0], ["O", "6k", 0.2058, 0.4452, 0.5]], "relaxed_in": "r²SCAN", "starting_structure": "a calculated one from the Open Quantum Materials Database"}, "ground_state": {"method": "r²SCAN", "program": "dft", "energy_above_hull_meV_per_atom": 0, "magnetic_order": "ferrimagnetic", "kind_of_order_is_decided_in_this_method": false}, "notes_on_the_results": {"notes": ["Those differ slightly, which adds to the error of any difference between the runs, and can by itself fail a check.", "One atom of V took the place of one of Ir or Ca or O in a ferrimagnetic supercell of 60 atoms that repeats every 9.4 Å, and the atoms were relaxed in the fixed cell. Each of 12 unlike sites was calculated.", "Its heat of solution on Ir is −6.28 eV, counted from bcc V (space group Im-3m), so dissolving it gives off heat. That is for the growth of the host that favours the solute most, with a chemical potential, counted from the element at 0 K, of −1.10 eV for Ir, in equilibrium with O₂ gas at 1000 K and 1 bar and solid CaO from the Materials Project. The heat would be −6.27 eV on Ir, −4.04 eV on Ca2, −4.04 eV on Ca2, −3.23 eV on Ca1, −0.81 eV on O1, −0.74 eV on O1, 1.31 eV on O2, 1.48 eV on O2, 2.53 eV on O3, 2.53 eV on O3 and 2.54 eV on O3, in the growth that favours each. So those differences needn't be site preferences. The V prefers the site of Ir to that of Ca2 by 2.52 eV where the host is grown poorest in Ir, the site of Ir to that of Ca2 by 1.79 eV where it is poorest in Ca, and the site of Ir to that of Ca2 by 1.89 eV where it is poorest in O. At saturation the heat on Ir is 1.30 eV, with chemical potentials, counted from the elements at 0 K, of −6.48 eV for V and 0.00 eV for Ir, in equilibrium with elemental Ir, solid Ca₁₀V₆O₂₅ from the Materials Project and solid CaO from the Materials Project. The higher the heat at saturation, the less dissolves.", "With the V on Ir, relaxing moves the nearest atoms: 6 O by 0.04 Å inwards on average. The V ends 0.04 Å off the site, and as nearest neighbours has 6 O at 1.85 to 2.05 Å. By the cell's stress and the host's bulk modulus, each atom of V would shrink the crystal by 2.6 Å³, or 21% of a mean atom's volume. The V has a moment of 0.68 μB, along the host's. It changes the crystal's net moment by −0.34 μB.", "On Ir the V would change the volume by −2.5 Å³, has a moment of 0.68 μB against the host's, and has 6 O at 1.85 to 2.05 Å. On Ca2 it would change the volume by −7.0 Å³, has a moment of 1.14 μB against the host's, and has 7 O at 1.88 to 2.72 Å. On Ca2 it would change the volume by −7.3 Å³, has a moment of 1.04 μB along the host's, and has 7 O at 1.86 to 2.72 Å. On Ca1 it would change the volume by −7.5 Å³, has a moment of 1.28 μB against the host's, and has 9 O at 2.08 to 2.96 Å. On O1 it would change the volume by −7.5 Å³, ends 1.50 Å off the site, has a moment of 0.59 μB along the host's, and has 4 O at 1.86 to 1.97 Å.", "No site between the atoms was calculated. Each cell was relaxed again after the V had been pushed 0.3 Å off its place, so that no symmetry could hold it. That lowered the cell's energy by 2.35 eV for the lone V on O1, 2.32 eV for the lone V on O1, 0.03 eV for the lone V on O2 and 0.03 eV for the lone V on O2, and the results above are for those forms. A lower form may still have been missed. Zero-point motion and the entropy of vibrations are left out.", "The remaining notes are on the crystal's structure and ground state.", "The magnetic order is undecided, since the lowest states are too close to rank with confidence.", "Spin–orbit coupling takes the ground state's density of states at the Fermi level from 0.15 to 0.20 per eV per atom."]}, "run_times": {"this_property": ["Choice of a supercell: 2 s on 16 vCPUs (Intel Xeon).", "r²SCAN single point, 49 runs (spin-polarised): from 36 s (60 atoms, 3×3×3 k-mesh) to 11 min (60 atoms, 6×6×6 k-mesh) on 16 vCPUs (AMD EPYC), summing to 2.4 h.", "r²SCAN relaxation in a fixed cell, 45 runs (60 atoms, 3×3×3 k-mesh, spin-polarised): from 51 s (6 steps) to 5.6 min (26 steps) on 16 vCPUs (AMD EPYC), summing to 1.7 h.", "r²SCAN single point, with its SCF unconverged (60 atoms, 3×3×3 k-mesh, spin-polarised): 11 min on 16 vCPUs (AMD EPYC).", "r²SCAN single point (60 atoms, 3×3×3 k-mesh, spin-polarised): 9.1 min on 32 vCPUs (AMD EPYC).", "r²SCAN single point (60 atoms, 3×3×3 k-mesh, spin-polarised): 5.9 min on 16 vCPUs (AMD EPYC).", "Together these used 75 vCPU-hours.", "Its runs, timed or not, include those on the perfect crystal, but not any shared ones behind its elements' energies and its competing phases."]}}